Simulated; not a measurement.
{"formula": "HgZnTe2", "space_group": "I-42d", "property": "piezoelectric response", "method": {"name": "r²SCAN+rVV10, from the Berry phases and stresses of strained cells, the Born charges and the vibrations at Γ, at 0 K, with the response to a field in r²SCAN", "program": "dft", "known_error": "In our tests of r²SCAN on three crystals like wurtzite, d₃₃ was 2 to 20% from the measured one, and a soft crystal's coefficients, or those whose electrons' and atoms' parts largely cancel, can be much further off."}, "notes": ["The coefficients are the independent ones of one domain, in Voigt's notation, with x along a and y in the plane of a and b. e is for a held strain, and d for a free crystal.", "The values leave out spin–orbit coupling.", "The remaining notes are on the crystal's structure and ground state.", "The ground state's two gaps alone don't show whether spin–orbit coupling has inverted the bands.", "Without spin–orbit coupling, a narrow gap in r²SCAN+rVV10 of a compound of Sb, Te, Hg or Tl can be too wide as well as too narrow.", "With spin–orbit coupling a gap in r²SCAN+rVV10 is usually too narrow, unless the bands are inverted, so it needn't be nearer the real one than the gap without."], "caution": "Some of these results are doubtful; see the notes after them.", "structure": {"cell": {"a": 6.314, "c": 12.511}, "sites": [["Hg", "4a", 0, 0, 0], ["Zn", "4b", 0, 0, 0.5], ["Te", "8d", 0.2759, 0.25, 0.125]], "relaxed_in": "r²SCAN+rVV10", "starting_structure": "a calculated one from the Open Quantum Materials Database"}, "values": {"largest_longitudinal_e_C_per_m2": null, "largest_longitudinal_d_pC_per_N": null, "largest_shear_d_pC_per_N": null, "size_of_hydrostatic_d_pC_per_N": null, "largest_longitudinal_g_mV_m_per_N": null, "largest_thickness_coupling_k2_percent": null, "largest_shear_thickness_coupling_k2_percent": null, "largest_clamped_film_e31f_C_per_m2": null, "largest_harvesting_figure_GPa": null, "e_C_per_m2": null, "d_pC_per_N": null}, "ground_state": {"method": "r²SCAN+rVV10", "program": "dft", "energy_above_hull_meV_per_atom": 3, "magnetic_order": "none"}, "notes_on_the_results": {"notes": ["The numbers that follow are only as calculated, and are too unsure to count as results. The response to a field didn't converge with the k-points. The DFT code puts the error of ε∞ at 2.3.", "Piezoelectric stress coefficients, with x along a and y in the plane of a and b: e₁₄ = 0.08 and e₃₆ = 0.03 C/m². Strain coefficients, for a free crystal, as calculated but too unsure to count: d₁₄ = 2.9 and d₃₆ = 1.0 pC/N.", "Elastic constants, with the atoms free and no field: C₁₁ = 63.2, C₁₂ = 40.5, C₁₃ = 40.3, C₃₃ = 61.8, C₄₄ = 25.9 and C₆₆ = 26.4 GPa.", "The longitudinal e is largest in size along (x, y, z) = (0.58, 0.58, 0.58), at +0.07 C/m². Of that, −0.90 comes from the electrons with the atoms held, and +0.97 from the atoms' shifts.", "A plate's most nearly longitudinal thickness vibration has a coupling k² of under 0.1%, however the plate is cut. A shear thickness vibration's k² is up to 0.2%, with the normal along the lattice's [110].", "In a film that its substrate holds in the plane, the transverse coefficient e₃₁,f, which is the charge on its faces for a stretch in the plane, is up to 0.08 C/m² in size, with the film's normal along a. The harvesting figure e₃₁,f²/ε is under 0.1 GPa.", "In size, the largest longitudinal d is 1.3 pC/N, along (x, y, z) = (0.58, 0.58, 0.58). The largest voltage coefficient g of a plate with electrodes on its faces, which is d over the free crystal's permittivity, both along its normal, is 9.4 mV m/N, along (x, y, z) = (0.58, 0.58, 0.57). The largest shear coefficient of any cut is 2.9 pC/N in size, with the field along a, and the shear in the plane normal to the field. The crystal isn't polar, so an equal pressure on all sides gives no polarisation.", "No total e here reaches 0.1 C/m², and two programs' values can differ by 0.02 C/m², so e and the figures that follow from it are rough."]}, "run_times": {"this_property": ["r²SCAN+rVV10 finite-difference Γ-point phonons with their ground state (8 atoms, 147 k-points): 3.8 min on 16 vCPUs (AMD EPYC).", "r²SCAN DFPT permittivity and Born charges with their ground state, 2 runs (8 atoms): 4.0 min (147 k-points, 320-point k-mesh for the field's response in a reduced basis) and 8.7 min (600 k-points, 600-point k-mesh for the field's response in a reduced basis) on 16 vCPUs (AMD EPYC).", "r²SCAN+rVV10 single point with Berry-phase polarisation, 3 runs (8 atoms, 7×7×7 k-mesh): 57 to 78 s each on 4 vCPUs (AMD EPYC), summing to 3.4 min.", "r²SCAN+rVV10 single point with Berry-phase polarisation, 2 runs (8 atoms, 7×7×7 k-mesh): 52 to 66 s each on 16 vCPUs (AMD EPYC).", "Together these used 5.1 vCPU-hours."]}}